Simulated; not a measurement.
{"formula": "Mo5Ge3", "space_group": "P6_3/mcm", "property": "relaxed structure and ground state", "method": {"name": "optB88-vdW", "program": "VASP 6.6.1", "in_general": "The crystal is relaxed with density functional theory in VASP, a plane-wave PAW code, using optB88-vdW, a nonlocal van der Waals functional, with spin. DFT starts from a learned potential's guess (PET-MAD or PET-OMat) where that lies near the starting structure, and from the starting structure too where the guess goes far. A few collinear magnetic orders are tried wherever a moment survives, and the relaxation keeps the starting symmetry unless such an order lowers it. All this is at 0 K, for perfectly ordered crystals, without zero-point energy, spin–orbit coupling or a Hubbard U. VASP gives the energies, forces and stresses, and our own optimiser moves the atoms and the cell, with the stress corrected for the finite cutoff."}, "values": {"volume_Å3_per_atom": 15.49, "density_g_per_cm3": 9.35, "formation_energy_eV_per_atom": 0.033, "band_gap_eV": 0.0, "magnetic_order": "none"}, "structure": {"cell": {"a": 7.456, "c": 5.149}, "sites": [["Mo", "4d", "1/3", "2/3", 0], ["Mo", "6g", 0.2295, 0, 0.25], ["Ge", "6g", 0.6059, 0, 0.25]], "relaxed_in": "optB88-vdW", "starting_structure": "a calculated one from the Materials Project", "before_relaxation": {"space_group": "P6_3/mcm", "cell": {"a": 7.478, "c": 5.129}, "sites": [["Mo", "4d", "1/3", "2/3", 0], ["Mo", "6g", 0.2328, 0, 0.25], ["Ge", "6g", 0.6074, 0, 0.25]]}}, "notes_on_the_results": {"notes": ["Relaxed Mo₅Ge₃: space group P6_3/mcm, 16 atoms in the primitive cell, 15.49 Å³ per atom, 9.35 g/cm³", "Neighbours: Mo1 has 8 Mo (2 at 2.57 and 6 at 3.22 Å) and 6 Ge at 2.63 Å. Mo2 has 5 Ge (2 at 2.56, 1 at 2.81 and 2 at 2.85 Å) and 10 Mo (2 at 2.96, 4 at 3.09 and 4 at 3.22 Å). Ge has 9 Mo at 2.56 to 2.85 Å and 2 Ge at 3.02 Å.", "Formation energy: 0.033 eV per atom, from bcc Mo (space group Im-3m) and Ge (space group Fd-3m).", "Magnetism: no moments. No lower state came from starting with parallel or opposed spins.", "Band gap (optB88-vdW): none, so it is a metal. The density of states at the Fermi level, averaged over about 0.1 eV, is 0.96 per eV per atom."]}, "run_times": {"this_calculation": ["The learned potential PET-MAD, first guess at the structure, which DFT may not use (16 atoms): 16 s on 4 vCPUs (Intel Xeon).", "VASP, optB88-vdW single point, 10 runs (16 atoms): from 86 s (150 k-points, light settings) to 6.3 min (150 k-points, spin-polarised, light settings) on 32 vCPUs, summing to 30 min.", "The learned potential PET-OMat, finite-difference Hessian to precondition DFT's relaxation, 2 runs (16 atoms): 18 to 19 s each on 4 vCPUs (AMD EPYC).", "VASP, optB88-vdW relaxation, 2 runs (16 atoms): 4.6 min (96 k-points, 4 steps) and 6.1 min (216 k-points, 3 steps) on 32 vCPUs (Intel Xeon).", "VASP, optB88-vdW single point with band energies (16 atoms, 216 k-points, bands at 68 k-points): 4.8 min on 32 vCPUs (Intel Xeon).", "Together these used 24 vCPU-hours."]}}